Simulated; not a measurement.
{"formula": "BaP15", "space_group": "P-1", "property": "one free layer's structure and bands, and the energy to peel it off the crystal", "method": {"name": "r²SCAN+rVV10", "program": "dft", "known_error": "In our tests its exfoliation energies lay within the wide scatter of measurements for three crystals and 35% under the one measurement for a fourth, and of gapless layers only graphene has been compared, whose work function it put 0.3 eV too low."}, "notes": ["Energies are for each Å² that the layer has in the crystal.", "The layer's values leave out spin–orbit coupling.", "The layer was relaxed with about 14 Å of vacuum between its images, keeping its symmetry, and wasn't tested for distortions or unstable vibrations. Its cell is converged to about 0.3% by its stress, with any steps made between relaxations in fixed cells.", "The space group and the ground state are the bulk crystal's, as are the sizes of the errors in the later notes, though their warnings about the method hold for the layer too."], "caution": "Some of these results are doubtful; see the notes after them.", "values": {"exfoliation_energy_meV_per_Å2": 24.6, "exfoliation_energy_meV_per_atom": 48, "layer_band_gap_eV": 0.0, "layer_states_at_fermi_level_per_eV_per_atom": 0.34, "layer_work_function_eV": 4.12, "layer_magnetic_order": "none", "layer_thickness_between_outermost_nuclei_Å": 10.11, "layer_strain_when_freed_percent": {"least": -3.0, "greatest": -0.2}, "layer_spacing_in_the_crystal_Å": 11.38, "shortest_contact_between_layers_Å": 3.12}, "structure": {"free_layer": {"layer_group_in_its_standard_setting": "p-1", "cell": {"a": 6.958, "b": 9.045, "gamma": 106.67}, "columns": ["element", "x", "y", "height_Å"], "atoms": [["Ba", 0.2847, 0.2875, -0.021], ["Ba", 0.7153, 0.7125, 0.021], ["P", 0.3536, 0.8342, -5.053], ["P", 0.6639, 0.1868, -4.785], ["P", 0.9848, 0.5085, -4.777], ["P", 0.3455, 0.0655, -4.445], ["P", 0.0387, 0.7563, -4.408], ["P", 0.6651, 0.4226, -4.179], ["P", 0.5258, 0.7555, -3.336], ["P", 0.1467, 0.4231, -3.161], ["P", 0.8347, 0.1112, -3.161], ["P", 0.3132, 0.0228, -2.217], ["P", 0.0871, 0.7897, -2.184], ["P", 0.671, 0.4205, -2.004], ["P", 0.591, 0.9526, -1.949], ["P", 0.286, 0.637, -1.932], ["P", 0.9005, 0.3089, -1.753], ["P", 0.0995, 0.6911, 1.753], ["P", 0.714, 0.363, 1.932], ["P", 0.409, 0.0474, 1.949], ["P", 0.329, 0.5795, 2.004], ["P", 0.9129, 0.2103, 2.184], ["P", 0.6868, 0.9772, 2.217], ["P", 0.1653, 0.8888, 3.161], ["P", 0.8533, 0.5769, 3.161], ["P", 0.4742, 0.2445, 3.336], ["P", 0.3349, 0.5774, 4.179], ["P", 0.9613, 0.2437, 4.408], ["P", 0.6545, 0.9345, 4.445], ["P", 0.0152, 0.4915, 4.777], ["P", 0.3361, 0.8132, 4.785], ["P", 0.6464, 0.1658, 5.053]], "relaxed_in": "r²SCAN+rVV10"}, "bulk_crystal": {"cell": {"a": 7.149, "b": 9.152, "c": 11.642, "alpha": 89.91, "beta": 101.51, "gamma": 107.97}, "sites": [["Ba", "2i", 0.2153, 0.2124, 0.5006], ["P", "2i", 0.0054, 0.3493, 0.9171], ["P", "2i", 0.0363, 0.8906, 0.1428], ["P", "2i", 0.0324, 0.433, 0.3272], ["P", "2i", 0.0934, 0.7703, 0.7965], ["P", "2i", 0.1245, 0.8973, 0.3327], ["P", "2i", 0.2221, 0.5779, 0.2176], ["P", "2i", 0.2531, 0.4985, 0.6802], ["P", "2i", 0.2763, 0.8841, 0.6717], ["P", "2i", 0.2998, 0.4608, 0.8753], ["P", "2i", 0.324, 0.9819, 0.083], ["P", "2i", 0.3318, 0.6938, 0.94], ["P", "2i", 0.3527, 0.7869, 0.3397], ["P", "2i", 0.3904, 0.2274, 0.127], ["P", "2i", 0.4538, 0.0953, 0.7827], ["P", "2i", 0.474, 0.7238, 0.6783]], "relaxed_in": "r²SCAN+rVV10", "starting_structure": "a guess, made by putting other elements into another crystal's structure, and relaxing or resizing it with learned potentials"}}, "ground_state": {"method": "r²SCAN+rVV10", "program": "dft", "energy_above_hull_meV_per_atom": 49, "magnetic_order": "none"}, "notes_on_the_results": {"notes": ["The shortest contact between the crystal's layers is P–P, which may be partly a chemical bond, unlike those in the van der Waals crystals of our tests.", "The remaining notes are on the crystal's structure and ground state.", "The ground state's Fermi level lies about 0.6 eV above a gap of about 0.9 eV, with 2 electrons between them for every 32 atoms."]}, "run_times": {"this_property": ["r²SCAN+rVV10 single point, 20 runs (32 atoms): from 29 s (48 k-points, cell with vacuum) to 87 s (288 k-points) on 16 vCPUs (AMD EPYC), summing to 21 min.", "r²SCAN+rVV10 relaxation in a fixed cell, 6 runs (32 atoms, 48 k-points, cell with vacuum): from 63 s (6 steps) to 1.7 min (12 steps) on 16 vCPUs (AMD EPYC), summing to 7.4 min.", "r²SCAN+rVV10 single point with band energies (32 atoms, 48 k-points, bands at 102 k-points, cell with vacuum): 2.1 min on 16 vCPUs (AMD EPYC).", "Together these used 8.1 vCPU-hours."]}}